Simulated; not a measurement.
{"formula": "Cu2GaAlS4", "space_group": "I-4", "property": "elastic stiffness", "method": {"name": "r²SCAN, from the stresses under strains of about 1% with the atoms relaxed, at 0 K", "program": "dft", "known_error": "In our tests of r²SCAN on semiconductors and insulators without moments, the bulk modulus was typically 6% from the measured one (167 crystals), and the shear modulus 4%, mostly too high (57)."}, "notes": ["The constants are the independent ones, in Voigt's notation, with x along a and y in the plane of a and b.", "The first three moduli are a polycrystal's, as Hill's means of Reuss's and Voigt's bounds, and they give the sound speeds and the Debye temperature. The hydrostatic bulk modulus is a single crystal's, in the limit of zero pressure. The minimum conductivity is Cahill's estimate of what vibrations alone would carry in the same solid fully disordered, at high temperature, and isn't the crystal's.", "An elastically stable crystal can still have unstable vibrations.", "The remaining notes are on the crystal's structure and ground state.", "r²SCAN puts Cu's and Ag's filled d levels too high, so such a compound's gap is typically 0.6 to 1.1 eV too narrow, and can close."], "structure": {"cell": {"a": 5.308, "c": 10.49}, "sites": [["Cu", "2a", 0, 0, 0], ["Cu", "2c", 0, 0.5, 0.25], ["Ga", "2b", 0, 0, 0.5], ["Al", "2d", 0, 0.5, 0.75], ["S", "8g", 0.2465, 0.252, 0.626]], "relaxed_in": "r²SCAN", "starting_structure": "a calculated one from the Materials Project"}, "values": {"bulk_modulus_GPa": 87.1, "shear_modulus_GPa": 38.8, "young_modulus_GPa": 101, "poisson_ratio": 0.31, "elastically_stable": true, "elastic_constants_GPa": {"C11": 118, "C12": 69.3, "C13": 72.0, "C33": 121, "C44": 53.5, "C66": 53.4, "C16": 0.3}, "density_g_per_cm3": 3.96, "hydrostatic_bulk_modulus_GPa": 87.1, "bulk_modulus_bounds_GPa": [87.1, 87.1], "shear_modulus_bounds_GPa": [35.9, 41.7], "universal_anisotropy_index": 0.81, "bulk_over_shear_modulus": 2.25, "young_moduli_along_x_y_z_GPa": [65.9, 65.9, 66.1], "linear_compressibilities_along_x_y_z_per_TPa": [4.0, 4.0, 3.5], "longitudinal_sound_speed_km_per_s": 5.92, "transverse_sound_speed_km_per_s": 3.13, "mean_sound_speed_km_per_s": 3.5, "debye_temperature_K": 394, "minimum_lattice_thermal_conductivity_W_per_m_K": 0.97}, "ground_state": {"method": "r²SCAN", "program": "dft", "energy_above_hull_meV_per_atom": 1, "magnetic_order": "none"}, "run_times": {"this_property": ["r²SCAN relaxation in a fixed cell for the elastic constants, 4 runs (8 atoms, 128 k-points): from 12 s (4 steps) to 38 s (5 steps) on 16 vCPUs (AMD EPYC), summing to 85 s.", "r²SCAN relaxation in a fixed cell for the elastic constants (8 atoms, 128 k-points, 1 step): 8 s on 4 vCPUs (AMD EPYC).", "Together these used 23 vCPU-minutes."]}}